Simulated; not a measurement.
{"formula": "PdP2O6", "space_group": "Pmna", "property": "vacancy", "of": {"defect": "Pd vacancy", "charge": 0}, "method": {"name": "r²SCAN supercell, relaxed in a fixed cell", "program": "dft", "known_error": "In 25 pure metals the vacancy's energy was 0.3 eV from the measured one on average and up to 1.1 eV off, and five vacancies other than O's in compounds with a gap were 0.2 to 1.1 eV too low; no alloy or metallic compound was checked, and of magnetic compounds only two oxides, whose O vacancies were 0.3 and 0.9 eV too high."}, "notes": ["It is in a supercell of 108 atoms that repeats every 10.1 Å.", "In the compound the chemical potential of Pd is at most its element's, and wherever it is lower, the vacancy costs less by as much.", "Only the neutral defect was calculated, though in a crystal with a gap a charged one may cost less.", "The remaining notes are on the crystal's structure and ground state.", "In our tests on compounds of Rh, Ir, Pd, Pt or Au with oxygen or a halogen, the gap in r²SCAN was typically 30 to 50% narrower than HSE06's, which may itself be too wide."], "caution": "Some of these results are doubtful; see the notes after them.", "values": {"formation_energy_with_its_atom_put_in_its_element_eV": 4.2, "the_same_with_no_atom_moved_eV": 4.99, "element_as": "fcc Pd (space group Fm-3m, ferromagnetic in r²SCAN, unlike the real metal; the moments lower that metal by about 10 meV per Pd atom)", "change_of_net_moment_muB": 2.0}, "structure": {"cell": {"a": 12.493, "b": 4.583, "c": 4.271}, "sites": [["Pd", "2a", 0, 0, 0], ["P", "4f", 0.1722, 0.5, 0], ["O", "4g", 0.25, 0.3523, 0.25], ["O", "8i", 0.1135, 0.2642, 0.8287]], "relaxed_in": "r²SCAN", "starting_structure": "a measured one from the Crystallography Open Database"}, "ground_state": {"method": "r²SCAN", "program": "dft", "energy_above_hull_meV_per_atom": 0, "magnetic_order": "none"}, "notes_on_the_results": {"notes": ["Relaxing moves the nearest atoms: 4 O by 0.09 Å outwards.", "The crystal's gap in r²SCAN is 2.21 eV, and the vacancy leaves 2.0 empty states about 0.1 eV above the valence band. Its filled levels lie up to about 0.1 eV above the valence band.", "Many real oxides, nitrides and halides trap a hole on one or two anions beside a cation's vacancy, and a functional without exact exchange tends to spread it. So such a vacancy's empty levels may lie much deeper in the gap, and nothing here shows that it is a shallow acceptor.", "A learned potential (PET-OMat) gave DFT its first guess, and found no other low minimum by pushing the atoms around this vacancy. Two further starting structures for DFT had a new bond between two of the vacancy's anions. Those gave no clearly lower form."]}, "run_times": {"this_property": ["The learned potential PET-OMat, relaxations of a supercell with a vacancy (107 atoms, 1 defect position): 1.9 min on 16 vCPUs (Intel Xeon).", "r²SCAN relaxation in a fixed cell, 7 runs (6 k-points): from 33 s (107 atoms, 5 steps) to 2.0 min (107 atoms, 10 steps) on 16 vCPUs (Intel Xeon), summing to 8.8 min.", "r²SCAN single point, 15 runs: from 10 s (18 atoms, 96 k-points) to 2.3 min (107 atoms, 6 k-points, spin-polarised) on 16 vCPUs (Intel Xeon), summing to 19 min.", "r²SCAN single point (18 atoms, 36 k-points): 14 s on 4 vCPUs (Intel Xeon).", "Together these used 7.9 vCPU-hours.", "Its runs, timed or not, include those on the perfect crystal, but not any shared ones behind its element's energy."]}}